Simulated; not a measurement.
{"formula": "Ca2Ga2SiO6(OH)2", "space_group": "I-42m", "property": "band gap's change with temperature", "method": {"name": "the non-adiabatic theory of Allen, Heine and Cardona, with r²SCAN's electrons and harmonic phonons from displaced atoms in a supercell, and a learned potential's thermal expansion", "program": "VASP 6.6.1, with our DFT code for the Born charges, the electronic permittivity and the expansion's effect on the gap; UPET 0.3.1 for the learned potentials; phonopy 4.13.0 to test the phonons; and our own scripts for the force constants, the longest polar waves, Fröhlich's estimate and the expansion", "known_error": "In our tests on tetrahedral group IV, III–V and II–VI semiconductors, 12 slopes near 300 K were typically 12% off measurement, mostly too gentle, and 15 zero-point shifts 40% off (most against the values in Miglio et al., arXiv:2011.12765), mostly too large in size, but other crystals may err far more: in LiH the method missed nearly all of the gap's measured fall from 0 to 300 K."}, "notes": ["Each shift, and each change of the cell, is from the static crystal, whose atoms are at rest. A band edge's shift is positive upward in energy. The edges' wave vectors are the ground state's, and a real or warm crystal may order its valleys otherwise. Excitons, spin–orbit coupling and the phonons' anharmonicity are left out.", "The thermal expansion is by the quasi-harmonic approximation to first order, in the learned potential PET-OMAD, on a structure that the potential relaxed and DFT didn't. Its strains are put on the cell that is given, and DFT gives their effect on the gap.", "Such potentials' expansions are typically 10 to 20% off measurement, and sometimes far more, and they often err on which axis expands more.", "The phonons were calculated in one supercell, of 60 atoms and with one wave vector for its electrons, and interpolated to a mesh of 10×10×10, with a correction for longer polar waves.", "A broadening of the levels by 20 meV leaves the polar phonons' part of the slope unsure by about 20%, and usually too steep.", "The interpolation has the atoms' dipoles but not their quadrupoles, which overstates the piezoelectric coupling to sound, and can steepen the gap's fall by a few hundredths of a meV/K.", "Fröhlich's binding, αħω, is what the field of the polar phonons alone would give a carrier at its band edge, and is only for comparison. Its mass is the square of the mean of √m over directions and over the edge's bands, a polar phonon's energy from the edge.", "A band edge's k is in the reciprocal vectors of the cell that is given.", "The gap at 300 K is the ground state's gap plus the shift, so it has that gap's error.", "The remaining notes are on the crystal's structure and ground state.", "The gap in r²SCAN is typically 20 to 30% too narrow, by our tests."], "caution": "Some of these results are doubtful; see the notes after them.", "structure": {"cell": {"a": 8.935, "c": 8.91}, "sites": [["Ca", "8i", 0.1399, 0.1399, 0.3576], ["Ga", "8f", 0.2559, 0, 0], ["H", "8i", 0.1845, 0.1845, 0.6591], ["Si", "4d", 0, 0.5, 0.25], ["O", "8i", 0.1145, 0.1145, 0.6172], ["O", "8i", 0.1497, 0.1497, 0.0896], ["O", "16j", 0.0867, 0.3763, 0.8536]], "relaxed_in": "r²SCAN", "starting_structure": "a calculated one from the Materials Project"}, "values": {"slope_at_300_K_meV_per_K": -1.5, "zero_point_shift_meV": -877, "shift_at_300_K_meV": -1122, "change_from_0_to_300_K_meV": -245, "band_gap_at_300_K_in_r²SCAN_eV": 3.24, "by_vibrations_at_a_fixed_lattice": {"slope_at_300_K_meV_per_K": -1.46, "zero_point_shift_meV": -857, "shift_at_300_K_meV": -1097}, "by_thermal_expansion": {"slope_at_300_K_meV_per_K": -0.04, "zero_point_shift_meV": -21, "shift_at_300_K_meV": -25}, "valence_edge_at_a_fixed_lattice": {"at": "a point near k = (0.33, 0, 0)", "slope_at_300_K_meV_per_K": 1.05, "zero_point_shift_meV": 631, "shift_at_300_K_meV": 804}, "conduction_edge_at_a_fixed_lattice": {"at": "Γ", "slope_at_300_K_meV_per_K": -0.41, "zero_point_shift_meV": -225, "shift_at_300_K_meV": -293}, "frohlich_coupling": {"hole": 12, "electron": 2.1}, "frohlich_binding_meV": {"hole": 843, "electron": 144}, "frohlich_mass_m_e": {"hole": 16, "electron": 0.47}, "mean_electronic_permittivity": 2.9, "mean_static_permittivity": 7.5, "mean_polar_phonon_meV": 68, "mean_phonon_meV": 69, "rms_displacement_along_one_axis_pm": {"H": {"0 K": 16.3, "300 K": 20.9}, "O": {"0 K": 5.9, "300 K": 9.4}, "Si": {"0 K": 4.1, "300 K": 7.1}, "Ca": {"0 K": 5.0, "300 K": 9.5}, "Ga": {"0 K": 3.8, "300 K": 7.5}}, "volume_change_in_a_learned_potential_percent": {"0 K": 0.76, "300 K": 1.02}, "axes_change_at_300_K_in_a_learned_potential_percent": {"a": 0.69, "c": -0.37}}, "ground_state": {"method": "r²SCAN", "program": "our DFT code", "energy_above_hull_meV_per_atom": 0, "band_gap_eV": 4.36, "magnetic_order": "none"}, "notes_on_the_results": {"notes": ["Relaxed again for the vibrations, in the same cell, the atoms move by up to 0.01 Å.", "A second learned potential, PET-MAD, gives its own expansion, likewise of a structure that it relaxed, which moves the gap by −22 meV at 0 K and −29 meV at 300 K, with a slope of −0.048 meV/K.", "Halving that mesh moves the shifts at 0 and 300 K by 21 and 8 meV, and the slope by 0.08 meV/K.", "A hole couples so strongly that it may well trap itself, which this theory leaves out.", "H moves so far that anharmonicity, which is left out, probably matters at 300 K.", "In VASP's runs for the vibrations, the gap between the wave vectors of the ground state's edges is 4.29 eV before any shift.", "The remaining notes are on the crystal's structure and ground state.", "The crystal's relaxation began in space group I-4 with 30 atoms in the primitive cell, and ended within 0.03 Å of the higher symmetry of space group I-42m."]}, "run_times": {"this_property": ["Our DFT code, r²SCAN single point (30 atoms, 3×3×3 k-mesh): 14 s on 4 vCPUs (AMD EPYC).", "Our DFT code, r²SCAN single point, 7 runs (30 atoms, 108 k-points): 11 to 17 s each on 16 vCPUs (AMD EPYC), summing to 89 s.", "Our DFT code, r²SCAN DFPT permittivity and Born charges with their ground state (30 atoms, 3×3×3 k-mesh, further k-points of its own for the field's response): 19 s on 16 vCPUs (AMD EPYC).", "The learned potential PET-OMAD, relaxation, and quasi-harmonic phonons in supercells (30-atom unit cell): 11 min on 4 vCPUs (AMD EPYC).", "Our DFT code, r²SCAN single point with band energies, 7 runs (30 atoms, 3×3×3 k-mesh, bands at 16 k-points): 8 to 18 s each on 16 vCPUs, summing to 80 s.", "Our DFT code, r²SCAN single point with band energies (30 atoms, 3×3×3 k-mesh, bands at 1 k-point): 13 s on 4 vCPUs (AMD EPYC).", "The learned potential PET-MAD, relaxation, and quasi-harmonic phonons in supercells (30-atom unit cell): 7.7 min on 4 vCPUs (AMD EPYC)."]}}